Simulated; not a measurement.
{"formula": "CaPtGeSi", "space_group": "Cmcm", "property": "optical response and colour of a metal", "method": {"name": "r²SCAN", "program": "dft", "known_error": "In our tests on 21 metals, its reflectance near 633 nm missed the measured one by 4 percentage points in the median, but by 19 to 28 in copper, TiN and AuAl₂, and in an earlier test by 38 in VN."}, "notes": ["The spectrum is that of independent particles, without local fields or spin–orbit coupling. The free electrons' damping isn't calculated, but taken as 0.1 eV. The transitions between bands are smeared by 0.1 eV, and their lifetimes, which would smooth peaks and dips, are left out.", "A reflectance is a flat surface's at normal incidence, and the colour is that of its mirror reflection in daylight. They and ε are means over polarisations. The film is free-standing and has that mean ε, and the sunlight is AM1.5G. The sphere is far smaller than the wavelength, and a value for a range is a mean over photon energy. The dip is the lowest clear local minimum from 390 to 750 nm, and its place is only rough.", "The lowest plasmon is taken as the first energy at which ε₁ rises through zero with an ε₂ under 2, or under 5 if that zero is sharp. The strongest peak of energy loss can lie far higher. Over 8 eV ε₁ often grazes zero, so the plasmon can be many eV wide, and another zero could have counted. Its energy hasn't been tested against measurement."], "structure": {"cell": {"a": 4.268, "b": 17.722, "c": 4.095}, "sites": [["Ca", "4c", 0, 0.1076, 0.25], ["Pt", "4c", 0, 0.3198, 0.25], ["Ge", "4c", 0, 0.4599, 0.25], ["Si", "4c", 0, 0.7519, 0.25]], "relaxed_in": "r²SCAN", "starting_structure": "a guess, made by putting other elements into another crystal's structure, and relaxing or resizing it with learned potentials"}, "values": {"unscreened_plasma_energy_of_free_electrons_eV": 5.0, "least_unscreened_plasma_energy_over_polarisations_eV": 3.4, "polarisation_of_plasmon_and_onset": "along c", "lowest_plasmon_eV": 16.63, "interband_onset_eV": null, "reflectance_percent": {"450 nm": 41, "550 nm": 36, "633 nm": 43, "650 nm": 46}, "permittivity_at_633_nm": {"ε1": -1.1, "ε2": 8.9}, "dip_in_reflectance": {"wavelength_nm": 560, "reflectance_percent": 36}, "interband_ε2": {"0.5 eV": 42, "0.75 eV": 26, "1 eV": 21, "1.25 eV": 18, "1.5 eV": 12, "2 eV": 8.3, "3 eV": 12, "5 eV": 6.9}, "plasmonic_quality_−ε1/ε2_at_633_nm": 0.13, "colour_CIELAB": {"L*": 68, "a*": 4, "b*": -4, "C*": 6}, "sunlight_absorbed_by_an_opaque_piece_percent": 44, "daylight_through_a_10_nm_film_percent": 42, "width_of_hyperbolic_range_eV": 0.0, "absorption_of_a_small_sphere_in_water_um2_per_um3": {"400 to 700 nm": 20, "700 to 1350 nm": 9.1}, "mean_interband_ε2_from_800_to_2500_nm": 22}, "ground_state": {"method": "r²SCAN", "program": "dft", "energy_above_hull_meV_per_atom": 0, "magnetic_order": "none"}, "notes_on_the_results": {"notes": ["The free electrons' plasma energy is 5.00 eV (5.4 along a, 3.4 along b and 5.9 along c). The plasmon is given for light polarised along c, where the crystal conducts best. That polarisation's ε₁ first rises through zero at 2.03 eV, but with an ε₂ of 7.3 that is too damped to count as a plasmon. The lowest zero that is sharp, or has little loss, is the plasmon at 16.63 eV.", "Up to 8 eV, the mean ε₂ of the transitions between bands has local peaks of 13 at 2.9 eV and 6.0 at 7.0 eV. For light polarised along c, the ε₂ of the transitions between bands is already over 1 at 0.3 eV, the lowest energy that is looked at, so no onset is given. A clear window, in which it stays under 1 just above the plasmon, is looked for only where the plasmon lies under 5 eV.", "At 633 nm, by axis, ε is −0.20 + 7.1i along a, −1.5 + 12i along b and −1.7 + 7.6i along c. Depending on the polarisation, it reflects 37% along a, 48% along b and 43% along c, a contrast of 11 points.", "Between 0.5 and 5 eV, a small sphere of it in water absorbs with its most prominent peak at 1.96 eV, where its cross-section for each volume is 23 μm² per μm³ and ε is −1.6 + 7.6i for the polarisation that absorbs most. By 5 eV that cross-section has risen further, to 68. The sphere's plasmon needs ε₁ near −3.5 and a small ε₂.", "From 2.81 eV to 7.64 eV, ε₁ is negative for one polarisation and positive for another. But to count as hyperbolic it has to be larger in size than ε₂ in both, and no such range is 0.05 eV wide. Within that stretch it comes nearest at 6.02 eV, where ε is 1.8 + 4.5i along a, −2.0 + 5.0i along b and 0.33 + 4.9i along c."]}, "run_times": {"this_property": ["r²SCAN single point with independent-particle optics (8 atoms, 384 k-points, 66 empty bands, k·p interpolation between the k-points): 21 min on 4 vCPUs (AMD EPYC)."]}}